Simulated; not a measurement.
{"formula": "Hf3Co2Au", "space_group": "P4/mmm", "property": "magnetocrystalline anisotropy and orbital moments", "method": {"name": "r²SCAN with spin–orbit coupling, in the projected form, by second variation, summed by tetrahedra", "program": "dft", "known_error": "On 20 ferromagnetic metals in our tests, given their measured structures and orders, it had the measured easy direction for 16 and the anisotropy constant within a factor of two for 10, but another order can reverse its sign. r²SCAN has no unique form for spins that can tilt. On 60 random magnets with small cells, in the DFT code but with smearing, older PAW data and coarser k-meshes, the spin–orbit part in its multicollinear form, which we trust less, differed from the projected form's by a median of 21%, and had the other sign for 6. In the projected form, second variation came within 10% of self-consistent runs for 56 of the 58 of those that had both."}, "notes": ["With so heavy an element, second variation can be a third off a self-consistent result.", "The anisotropy is for 0 K, and includes the dipolar energy. We haven't tested the orbital moments against measurements.", "An element's sites are numbered as they come in the structure.", "The remaining notes are on the crystal's structure and ground state.", "r²SCAN puts the magnetic metals Cr, Fe and Co too low in energy beside many of their compounds, so one that has been made can seem unstable, most of all where that element is among its competing phases.", "r²SCAN can give a metal moments that are too large, or that the real one lacks, and can choose the wrong order."], "caution": "The crystal's structure or ground state is in some doubt; see the notes after the results.", "structure": {"cell": {"a": 3.188, "c": 10.085}, "sites": [["Hf", "1a", 0, 0, 0], ["Hf", "2g", 0, 0, 0.3127], ["Co", "2h", 0.5, 0.5, 0.1564], ["Au", "1d", 0.5, 0.5, 0.5]], "relaxed_in": "r²SCAN", "starting_structure": "a calculated one from the Alexandria database"}, "values": {"anisotropy_constant_MJ_per_m3": 1.2, "anisotropy_energy_meV_per_magnetic_atom": 0.38, "easy_axis": "c", "direction_is_clear_of_the_k_point_error": true, "orbital_moments_μB": {"spins along c": {"Hf1": -0.009, "Hf2": 0.002, "Co": 0.073}, "spins along a": {"Hf1": -0.019, "Hf2": -0.007, "Co": 0.074}}}, "ground_state": {"method": "r²SCAN", "program": "dft", "energy_above_hull_meV_per_atom": 59, "magnetic_order": "antiferromagnetic", "kind_of_order_is_decided_in_this_method": false}, "notes_on_the_results": {"notes": ["In the calculated order, spins are parallel out to 6.38 Å, and opposed in all of the Co–Co pairs at 6.93 Å and in none at 7.12 Å. The real crystal's pattern can be another.", "Spin–orbit coupling is added to the collinear state by second variation. In r²SCAN the spin moments within atomic spheres are Hf1 ±0.16, Hf2 ±0.05, Co ±1.53 μB.", "The easy axis is c. Spins at right angles to it, along a, cost 0.384 meV per magnetic atom more, so K = 1.20 MJ/m³, to within about 0.11 from the k-points and how they are summed.", "In meV per magnetic atom, the energy along a less that along c is made of +0.360 from spin–orbit coupling in second variation with smearing, +0.039 from removing the smearing and −0.015 from the dipolar fields between the atoms (without a sample's shape). Half the change in each element's spin–orbit energy is Hf +0.421, Co −0.034, Au −0.086. That splits what two elements cause together equally between them, and would add up to the first part if second order were exact.", "Orbital moments are means over a site's atoms, projected on orthogonalised (Löwdin) atomic orbitals, in second variation, and positive where parallel to the atom's spin.", "The dipolar part is summed over the spin density of the run without spin–orbit coupling. It leaves out each atom's field on itself, taking an atom to be all the points that lie nearest to it.", "In its projected form, r²SCAN sees the spin density only along the direction that is being tested, so a tilt of the spins away from that direction has no exchange field.", "The finest k-mesh has 1,568 points. The directions' energies are summed on it by tetrahedra, which have no smearing but converge more slowly with the k-mesh. The density, the spin and orbital moments and the elements' shares have a Gaussian smearing of 0.1 eV. The PAW data and the cutoff, of 561 eV, are the defaults of the DFT code.", "The remaining notes are on the crystal's structure and ground state.", "The magnetic order is undecided, since the lowest states are too close to rank with confidence."]}, "run_times": {"this_property": ["r²SCAN single point (12 atoms, 196 k-points, spin-polarised): 1.9 min on 8 vCPUs (Intel Xeon).", "NumPy and SciPy, dipolar sum over the spin density: 9 s on 8 vCPUs (Intel Xeon).", "r²SCAN single point with force-theorem magnetic anisotropy, continued from the converged state, 2 runs (12 atoms, 196 k-points, spin-polarised): 2.8 min and 7.2 min (1,568-point k-mesh for the non-self-consistent bands) on 8 vCPUs (Intel Xeon).", "Together these used 96 vCPU-minutes."]}}